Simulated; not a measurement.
{"reaction": "ReCl2 → ReCl + Cl", "what": "Loss of Cl from rhenium dichloride as a radical, in the gas", "about": "Each species is calculated as one uncharged molecule in vacuum, in its lowest form found, whatever its form in a real solid, liquid or vapour. Molecules are chosen to fill series, and some have never been made.", "series": ["Loss of Cl from MCl2 as a radical, in the gas", "Loss of X from ReX2 as a radical, in the gas", "Loss of Cl from ReClₙ as a radical, in the gas"], "method": {"program": "The DFT code, in Gaussian basis sets, with all electrons and scalar relativity (X2C).", "structures": "Shapes, conformers and spins were searched with the learned potential OrbMol-v2. The lowest few of each spin were then relaxed in PBE0-D3(BJ), which also gave the harmonic vibrations. That used x2c-TZVPPall on C and H, and the energies' basis on other atoms.", "energies": "Single points on those structures, each with a search for lower electronic states, in x2c-TZVPPall (quadruple zeta from K on) with added diffuse functions, and with no counterpoise correction. Open shells are unrestricted, and so is a singlet where that lowers it. Each species has the spin that is lowest in ωB97M-V, which is the main method. ωB97M(2) is a double hybrid. Its second-order term can fail badly for a partly filled d shell, above all in the first row.", "CCSD(T)": "On restricted Hartree–Fock orbitals, in x2c-TZVPPall, plus MP2's change on going to x2c-QZVPPall with added diffuse functions. Hf to Hg instead have cc-pwCVTZ-PP and cc-pwCVQZ-PP, with core potentials. The valence is correlated, with any shells just under it, and the rest is frozen. It isn't extrapolated to a complete basis.", "thermal_terms": "An ideal gas at 1 bar, of rigid rotors with PBE0-D3(BJ)'s unscaled harmonic vibrations. The entropy of modes under about 100 cm⁻¹ is damped by Grimme's formula. Only one conformer counts, so entropies and free energies of floppy molecules are rough. All the methods share these terms, and the spin–orbit shift.", "charges_and_bond_orders": "Intrinsic charges and spin populations come from the DFT code's own form of intrinsic atomic orbitals, and bond orders are Wiberg–Mayer indices in similar orbitals.", "spin_orbit_coupling": "Its shift is that of self-consistent two-component PBE0, in a triple-zeta basis with spin–orbit core potentials on heavy atoms. A light degenerate radical has its first-order lowering instead, and a free F, Cl or Br atom has its hydride's shift plus that lowering (an atom's from the DFT code's built-in PBE atom)."}, "check_against_measurements": "On 30 measured transition metals' bond enthalpies (nearly all to F, Cl or methyl, and none of them to Zr or Hf), ωB97M-V is off by a mean of 18 kJ/mol (4.8%), and passes the marks that were set beforehand. Its changes between like molecules are 23% off, and 47 of the 49 clear ones have the right sign. The other methods' mean errors are PBE0-D3(BJ) 3.7%, r²SCAN-D4 6.2%, ωB97M(2) 5.3%, CCSD(T) 3.8% on 25. CCSD(T)'s leaves out 1 case with a free Cu atom or opposed spins, withheld by a rule made after this check showed that such values can be far off.", "check_of_the_search": "Of 139 random reactions that were searched again, with 2.5 times the effort and other random starts, 0 of 263 species and 2 of 32 saddles came out over 4 kJ/mol lower. The largest fall in a barrier was 41 kJ/mol (13%). The reaction enthalpies moved by a mean of 0.1 kJ/mol (0.04%). That leaves out 1 whose repeat hadn't ended.", "doubts": ["Some of these results are doubtful; see the notes after them."], "products_less_reactants": {"enthalpy_at_298_K_kJ_per_mol": {"ωB97M-V": 440.1, "PBE0-D3(BJ)": 474.8, "r²SCAN-D4": 488.3, "ωB97M(2)": 455.5, "CCSD(T)": 448.2}, "agreement": "The 5 values agree on its sign. They span 48 kJ/mol, or 11% of ωB97M-V's.", "its_parts_kJ_per_mol": {"ωB97M-V electronic energy": 446.9, "spin–orbit shift": -5.0, "PBE0-D3(BJ) zero-point energy": -2.7, "heating to 298 K": 1.0}, "PBE0-D3(BJ)_entropy_at_298_K_J_per_mol_K": 125, "ωB97M-V_Gibbs_energy_at_1_bar_kJ_per_mol": {"298 K": 403, "500 K": 376, "700 K": 348}, "D3(BJ)_dispersion's_part_of_PBE0's_value_kJ_per_mol": 3.9}, "the_broken_bond_in_PBE0-D3(BJ)": {"ligand": "Cl", "distances_Å": {"Re–Cl": 2.277}, "bond_order": 0.78, "relaxed_force_constant_N_per_m": 254, "ligand's_intrinsic_charge_e": -0.47, "ligand's_Bader_charge_e": -0.58, "electronic_energy_to_part_the_unrelaxed_fragments_kJ_per_mol": 488, "their_relaxation_afterwards_kJ_per_mol": {"the rest": -8, "the ligand": 0}}, "ceilings_on_the_rate": {"method": "A rough ceiling, as no path was searched: the equilibrium constant, times the rate at which the two products would rejoin if every collision of hard spheres 5 Å across did so, and at most kT/h. A barrier to rejoining, a change of spin or the need to line up makes the real rate lower, perhaps by powers of ten. It's the forward rate alone, in the high-pressure limit, so a small molecule at a reactor's pressure can be far slower, and a surface far faster. The rates aren't checked against measurements, and an error of 10 kJ/mol changes one 8-fold at 300 °C. The methods share their entropies, whose error can be tenfold too, and isn't in the spread.", "200 °C": {"log10_of_the_rate_per_s": {"ωB97M-V": -32.0, "PBE0-D3(BJ)": -35.9, "r²SCAN-D4": -37.3, "ωB97M(2)": -33.7, "CCSD(T)": -32.9}, "spread_across_methods_in_powers_of_ten": 5.3, "in_ωB97M-V": {"set_by": "the products' parting", "ΔH_kJ_per_mol": 440, "log10_of_the_prefactor_of_exp(−ΔH/RT)_per_s": 16.5}}, "300 °C": {"log10_of_the_rate_per_s": {"ωB97M-V": -23.5, "PBE0-D3(BJ)": -26.7, "r²SCAN-D4": -27.9, "ωB97M(2)": -24.9, "CCSD(T)": -24.3}, "spread_across_methods_in_powers_of_ten": 4.4, "in_ωB97M-V": {"set_by": "the products' parting", "ΔH_kJ_per_mol": 440, "log10_of_the_prefactor_of_exp(−ΔH/RT)_per_s": 16.5}}, "400 °C": {"log10_of_the_rate_per_s": {"ωB97M-V": -17.5, "PBE0-D3(BJ)": -20.2, "r²SCAN-D4": -21.3, "ωB97M(2)": -18.7, "CCSD(T)": -18.2}, "spread_across_methods_in_powers_of_ten": 3.7, "in_ωB97M-V": {"set_by": "the products' parting", "ΔH_kJ_per_mol": 440, "log10_of_the_prefactor_of_exp(−ΔH/RT)_per_s": 16.6}}}, "species": [{"species": "ReCl2", "name": "rhenium dichloride", "formula": "Cl2Re", "spin": "sextet", "⟨S²⟩_in_ωB97M-V": 8.76, "spins_tried": ["doublet", "quartet", "sextet"], "electronic_energies_of_other_low_spins_over_this_one_kJ_per_mol": {"quartet": {"ωB97M-V": 56.0, "PBE0-D3(BJ)": 82.9, "r²SCAN-D4": 70.8, "ωB97M(2)": 63.0}}, "starts_relaxed": {"by the learned potential": 30, "by DFT, until clearly higher": 9}, "in_PBE0-D3(BJ)": {"bonds_to_the_centre": [{"ligand": "Cl", "count": 2, "distances_Å": {"Re–Cl": 2.277}, "bond_order": 0.78, "relaxed_force_constant_N_per_m": 254, "ligand's_intrinsic_charge_e": -0.47}], "angles_degrees": {"Cl–Re–Cl": [180]}, "centre's_charge_e": {"intrinsic": 0.94, "Bader": 1.17}, "centre's_intrinsic_spin_population": 4.72, "dipole_moment_D": 0.0, "highest_filled_level_eV": -7.2, "orbital_gap_eV": 3.53, "zero_point_energy_kJ_per_mol": 5.3, "entropy_at_298_K_J_per_mol_K": 303, "strongest_harmonic_infrared_bands_[cm⁻¹,km/mol]": [[388, 127]], "atoms_Å": "Re 0.000 0.000 0.000; Cl -1.195 -1.841 -0.607; Cl 1.195 1.840 0.608"}}, {"species": "ReCl", "name": "rhenium monochloride", "formula": "ClRe", "spin": "quintet", "⟨S²⟩_in_ωB97M-V": 6.075, "spins_tried": ["singlet", "triplet", "quintet", "septet"], "electronic_energies_of_other_low_spins_over_this_one_kJ_per_mol": {"septet": {"ωB97M-V": 12.0, "PBE0-D3(BJ)": -19.3, "r²SCAN-D4": -30.8, "ωB97M(2)": -7.2}}, "starts_relaxed": {"by the learned potential": 44, "by DFT, until clearly higher": 4}, "in_PBE0-D3(BJ)": {"bonds_to_the_centre": [{"ligand": "Cl", "count": 1, "distances_Å": {"Re–Cl": 2.178}, "bond_order": 1.15, "relaxed_force_constant_N_per_m": 315, "ligand's_intrinsic_charge_e": -0.28}], "centre's_charge_e": {"intrinsic": 0.28, "Bader": 0.47}, "centre's_intrinsic_spin_population": 3.88, "dipole_moment_D": 2.43, "highest_filled_level_eV": -5.49, "orbital_gap_eV": 2.19, "zero_point_energy_kJ_per_mol": 2.5, "entropy_at_298_K_J_per_mol_K": 264, "strongest_harmonic_infrared_bands_[cm⁻¹,km/mol]": [[424, 21]], "atoms_Å": "Re 0.000 0.000 0.000; Cl -1.313 -1.725 -0.215"}}, {"species": "Cl", "name": "chlorine atom", "formula": "Cl", "smiles": "[Cl]", "spin": "doublet", "⟨S²⟩_in_ωB97M-V": 0.752}], "notes_on_the_results": {"doubts": ["The methods disagree on the spin of ReCl: the septet is lower in PBE0-D3(BJ) and r²SCAN-D4 and ωB97M(2). Every value is for the quintet."]}, "run_times": ["search over shapes, conformers and spins, with the learned potential OrbMol-v2, 2 runs (2 to 3 atoms): 15 to 16 s each on 4 vCPUs (AMD EPYC).", "PBE0-D3(BJ) relaxations and vibrations, in the DFT code, 3 runs (1 to 3 atoms): 5 to 1,952 s each on 4 vCPUs (AMD EPYC, Intel Xeon).", "single points in four functionals, with PBE0's charges and bond orders, in the DFT code, 5 runs (1 to 3 atoms): 7 to 405 s each on 4 vCPUs (AMD EPYC, Intel Xeon).", "PBE0 single points without and with spin–orbit coupling, in the DFT code, 3 runs (2 to 3 atoms): 3 to 61 s each on 4 vCPUs (AMD EPYC).", "CCSD(T) in a triple-zeta basis, and MP2 in a quadruple-zeta one, in the DFT code, 2 runs (2 to 3 atoms): 43 s each on 8 vCPUs (AMD EPYC).", "CCSD(T) in a triple-zeta basis, and MP2 in a quadruple-zeta one, in the DFT code (1 atoms): 4 s on 4 vCPUs (AMD EPYC).", "PBE0-D3(BJ) single points of the two unrelaxed fragments, in the DFT code (2 atoms): 16 s on 4 vCPUs (AMD EPYC)."]}